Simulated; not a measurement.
{"material": "amorphous Ga₀.₇La₀.₃O₁.₅ on GaN", "family": "amorphous insulators on GaN and silicon carbide", "design": {"channel": "GaN", "host": "Ga", "guest": "La", "share": 0.3, "nitrogen": 0}, "what": "one cell of amorphous Ga₀.₇La₀.₃O₁.₅", "formula": "Ga31La13O66", "method": "Quenched from the melt with the learned potential PET-MAD, which also gave the vibrations, and relaxed with its cell in r²SCAN (our DFT code). The gap with vibrations is from one snapshot, so its difference from the gap at rest is noisy. A gap is at Γ. It passes over one filled level for every 20 anions, and up to as many empty ones that are spread over fewer than ten atoms. The optical permittivity is from r²SCAN in VASP.", "check_against_measurements": {"summary": "Barriers for holes were compared with 18 photoemission values from three groups, mostly of simple oxides on GaN. A change of insulator within one group's values was 0.63 eV off, against 1.03 eV for predicting no change, but among the metal oxides alone it was hardly better than predicting no change. Barriers for electrons failed the same check (1.6 eV off, no better than no change), and oxynitrides, the interface's own dipole and the other properties are unchecked.", "properties": {"barrier for holes": {"bar": "missed, with an error in a change of 0.63 eV, where 0.5 was allowed and predicting no change gives 1.03", "least_change_taken_as_resolved": "0.65 eV"}}, "failed": {"barrier for electrons": "an error in a change of 1.63 eV, against a bar of 0.50 and 1.60 for predicting no change"}}, "known_limit": "Against 12 measured cases on GaN and SiC, ten of this method's conduction edges were within about 0.8 eV, as often high as low. MgO's was about 3 eV too low, and that of an oxide of Al and Ti 1.5 eV too high. So a change in the barrier for electrons between insulators was no better than predicting none.", "caveats": ["By our own rule, a cell is partly crystallised if its cations' strongest Bragg peak is over half a perfect crystal's. Glassy ones have 0.15 to 0.4 of it, and some lie between.", "The hybrid's gaps of these glasses can miss those of real films by about 2 eV either way. Silica's is 9.9 eV against a measured 8.9 (Afanas'ev and Stesmans, 2000), and MgO's barriers on GaN are 2.3 eV for holes and 0.1 for electrons, against a measured 1.2 and 2.8 (Supardan and colleagues, 2019)."], "quench_ps": 14.1, "partly_crystallised": false, "density_g_cm3": 5.122, "optical_permittivity_zz": 3.472, "gap_ev": {"r2scan": 3.169, "hse06": 4.228, "dielectric_dependent_pbe0": 5.321, "dielectric_dependent_pbe0_with_vibrations": 5.091}, "cations": {"Ga": {"anions_around": 4.161, "median_bond_angstrom": 1.86}, "La": {"anions_around": 6.846, "median_bond_angstrom": 2.493}}, "largest_force_left_ev_angstrom": 0.03, "structure_from_learned_potential": {"lattice_angstrom": [[11.769, 0.0, 0.0], [0.0, 11.769, 0.0], [0.0, 0.0, 11.769]], "sites_fractional": [["O", 0.4081, 0.8739, 0.7634], ["La", 0.1958, 0.8746, 0.7494], ["O", 0.0573, 0.7726, 0.6376], ["O", 0.2305, 0.5647, 0.9712], ["O", 0.2188, 0.0703, 0.8954], ["La", 0.8522, 0.5698, 0.116], ["Ga", 0.3515, 0.1368, 0.9585], ["La", 0.5638, 0.4622, 0.2751], ["Ga", 0.7343, 0.6779, 0.8631], ["O", 0.5597, 0.5147, 0.6775], ["Ga", 0.6028, 0.4559, 0.543], ["O", 0.5138, 0.3573, 0.4694], ["O", 0.6619, 0.3164, 0.8245], ["O", 0.3085, 0.6883, 0.2178], ["O", 0.8775, 0.1546, 0.6369], ["O", 0.4284, 0.5302, 0.1179], ["Ga", 0.0386, 0.446, 0.819], ["O", 0.4418, 0.1284, 0.8326], ["La", 0.8964, 0.8723, 0.9343], ["O", 0.7873, 0.7241, 0.0032], ["Ga", 0.8848, 0.0177, 0.7031], ["Ga", 0.361, 0.3597, 0.4413], ["Ga", 0.514, 0.9722, 0.0977], ["O", 0.7703, 0.0788, 0.2264], ["O", 0.5885, 0.1142, 0.0625], ["O", 0.6899, 0.5997, 0.2211], ["O", 0.4894, 0.8228, 0.1587], ["Ga", 0.0179, 0.4819, 0.367], ["O", 0.7468, 0.3836, 0.5397], ["O", 0.1561, 0.8623, 0.2629], ["La", 0.3713, 0.1637, 0.2518], ["Ga", 0.9956, 0.1657, 0.54], ["O", 0.0117, 0.1146, 0.9876], ["O", 0.1106, 0.8064, 0.9294], ["O", 0.1197, 0.6084, 0.3606], ["La", 0.1431, 0.9742, 0.0738], ["O", 0.5155, 0.0171, 0.2683], ["Ga", 0.5026, 0.8166, 0.8769], ["O", 0.2967, 0.0283, 0.6434], ["O", 0.1275, 0.2303, 0.6012], ["Ga", 0.2433, 0.106, 0.5221], ["O", 0.4412, 0.4648, 0.8843], ["O", 0.0086, 0.4469, 0.5232], ["O", 0.5701, 0.9284, 0.9533], ["Ga", 0.8692, 0.4753, 0.5917], ["Ga", 0.451, 0.3977, 0.0294], ["Ga", 0.8806, 0.891, 0.244], ["Ga", 0.1269, 0.9971, 0.3461], ["O", 0.7077, 0.5241, 0.8842], ["O", 0.5877, 0.5864, 0.4565], ["O", 0.736, 0.8761, 0.302], ["Ga", 0.102, 0.6533, 0.9745], ["O", 0.3253, 0.2104, 0.4462], ["Ga", 0.0762, 0.725, 0.2619], ["Ga", 0.9983, 0.2723, 0.0128], ["O", 0.3135, 0.6607, 0.7309], ["O", 0.9669, 0.9972, 0.3256], ["O", 0.4121, 0.7125, 0.9519], ["La", 0.4966, 0.7093, 0.6171], ["O", 0.9573, 0.9089, 0.1111], ["O", 0.2836, 0.0063, 0.3867], ["O", 0.1141, 0.3454, 0.0901], ["O", 0.6857, 0.2949, 0.3114], ["Ga", 0.0828, 0.1346, 0.8452], ["Ga", 0.9009, 0.7559, 0.6409], ["O", 0.604, 0.7296, 0.7957], ["O", 0.9031, 0.2207, 0.4207], ["O", 0.5986, 0.8419, 0.4998], ["O", 0.8448, 0.6287, 0.5629], ["O", 0.5864, 0.0269, 0.6785], ["La", 0.2321, 0.5027, 0.1827], ["O", 0.5907, 0.3747, 0.09], ["Ga", 0.6733, 0.9612, 0.5647], ["La", 0.3786, 0.8398, 0.3353], ["O", 0.1585, 0.1216, 0.2318], ["O", 0.0643, 0.6412, 0.1283], ["La", 0.7441, 0.6924, 0.3836], ["O", 0.8027, 0.0106, 0.8338], ["O", 0.9419, 0.2347, 0.183], ["O", 0.0555, 0.2912, 0.8584], ["La", 0.6386, 0.1089, 0.8649], ["Ga", 0.5798, 0.4521, 0.8149], ["O", 0.8583, 0.3471, 0.991], ["O", 0.8949, 0.4282, 0.7405], ["Ga", 0.9002, 0.1313, 0.2913], ["O", 0.2649, 0.4484, 0.5218], ["Ga", 0.1424, 0.3812, 0.5926], ["O", 0.8247, 0.9028, 0.6068], ["O", 0.9237, 0.7471, 0.2895], ["O", 0.3687, 0.373, 0.2828], ["O", 0.6921, 0.0866, 0.4596], ["O", 0.0952, 0.0508, 0.4936], ["Ga", 0.4332, 0.0226, 0.7155], ["Ga", 0.6619, 0.0124, 0.319], ["Ga", 0.0922, 0.2657, 0.2227], ["Ga", 0.3409, 0.594, 0.8672], ["O", 0.1228, 0.3719, 0.328], ["Ga", 0.7443, 0.2466, 0.4472], ["O", 0.0348, 0.0087, 0.7605], ["La", 0.7238, 0.2427, 0.1242], ["O", 0.3629, 0.2687, 0.0448], ["O", 0.3579, 0.0294, 0.0805], ["O", 0.994, 0.5508, 0.9233], ["La", 0.1893, 0.6351, 0.5614], ["Ga", 0.796, 0.3933, 0.8559], ["O", 0.3377, 0.7444, 0.5033], ["O", 0.8862, 0.5084, 0.2998], ["Ga", 0.4204, 0.692, 0.1074], ["O", 0.8579, 0.7358, 0.7869], ["O", 0.1424, 0.48, 0.713]]}, "structure_after_r2scan": {"lattice_angstrom": [[11.725, 0.111, -0.001], [0.111, 11.486, 0.083], [-0.001, 0.083, 12.092]], "sites_fractional": [["O", 0.4112, 0.8778, 0.7631], ["La", 0.1991, 0.8714, 0.7572], ["O", 0.0599, 0.7744, 0.6415], ["O", 0.2312, 0.5601, 0.9685], ["O", 0.2202, 0.0648, 0.8976], ["La", 0.8533, 0.5731, 0.1229], ["Ga", 0.3485, 0.1384, 0.9591], ["La", 0.5623, 0.4625, 0.2737], ["Ga", 0.7381, 0.6809, 0.8637], ["O", 0.5561, 0.5162, 0.672], ["Ga", 0.6003, 0.4587, 0.5402], ["O", 0.5162, 0.3565, 0.4671], ["O", 0.6631, 0.3158, 0.8214], ["O", 0.3055, 0.6863, 0.2113], ["O", 0.88, 0.1634, 0.6341], ["O", 0.4284, 0.5286, 0.1139], ["Ga", 0.0395, 0.4496, 0.8161], ["O", 0.4349, 0.135, 0.8322], ["La", 0.8979, 0.8786, 0.9357], ["O", 0.7893, 0.7242, 0.0011], ["Ga", 0.8847, 0.0264, 0.706], ["Ga", 0.3625, 0.3563, 0.4411], ["Ga", 0.5156, 0.9696, 0.0971], ["O", 0.7698, 0.071, 0.2354], ["O", 0.5943, 0.1093, 0.0646], ["O", 0.6919, 0.5981, 0.2232], ["O", 0.4891, 0.8186, 0.1554], ["Ga", 0.0208, 0.4808, 0.3726], ["O", 0.7474, 0.3868, 0.5381], ["O", 0.1563, 0.8601, 0.2586], ["La", 0.3673, 0.1595, 0.2535], ["Ga", 0.9966, 0.1679, 0.5378], ["O", 0.0135, 0.1132, 0.987], ["O", 0.1085, 0.8073, 0.9349], ["O", 0.1201, 0.6101, 0.3635], ["La", 0.1427, 0.971, 0.0763], ["O", 0.5141, 0.0137, 0.2691], ["Ga", 0.5023, 0.8168, 0.8758], ["O", 0.2959, 0.0265, 0.6419], ["O", 0.1304, 0.2248, 0.6009], ["Ga", 0.2428, 0.1003, 0.5188], ["O", 0.4455, 0.4686, 0.8824], ["O", 0.0098, 0.4421, 0.5247], ["O", 0.5674, 0.9272, 0.954], ["Ga", 0.8709, 0.4727, 0.5948], ["Ga", 0.4566, 0.399, 0.0247], ["Ga", 0.8734, 0.8943, 0.2401], ["Ga", 0.1258, 0.9945, 0.3434], ["O", 0.7082, 0.5248, 0.8773], ["O", 0.5879, 0.5902, 0.4517], ["O", 0.7342, 0.8685, 0.3093], ["Ga", 0.1005, 0.6497, 0.9768], ["O", 0.3287, 0.204, 0.4448], ["Ga", 0.0764, 0.7219, 0.2579], ["Ga", 0.0003, 0.274, 0.0086], ["O", 0.3063, 0.6686, 0.7337], ["O", 0.9658, 0.9903, 0.3266], ["O", 0.4048, 0.7173, 0.9497], ["La", 0.4989, 0.7182, 0.6172], ["O", 0.9504, 0.9148, 0.1102], ["O", 0.2825, 0.9987, 0.3853], ["O", 0.1089, 0.3452, 0.0918], ["O", 0.6882, 0.2968, 0.3092], ["Ga", 0.0841, 0.1323, 0.8473], ["Ga", 0.9032, 0.7599, 0.6466], ["O", 0.6041, 0.7286, 0.7968], ["O", 0.9019, 0.2227, 0.4209], ["O", 0.6007, 0.8486, 0.5076], ["O", 0.8483, 0.6317, 0.5688], ["O", 0.5851, 0.0362, 0.6803], ["La", 0.2334, 0.4953, 0.178], ["O", 0.5943, 0.3745, 0.09], ["Ga", 0.6739, 0.9689, 0.5703], ["La", 0.3785, 0.8309, 0.3311], ["O", 0.1578, 0.1188, 0.2305], ["O", 0.067, 0.6349, 0.1281], ["La", 0.7553, 0.6812, 0.3858], ["O", 0.8039, 0.0239, 0.8345], ["O", 0.9365, 0.2303, 0.1862], ["O", 0.0599, 0.2925, 0.8597], ["La", 0.6322, 0.1114, 0.8665], ["Ga", 0.5813, 0.4568, 0.8081], ["O", 0.856, 0.3419, 0.9891], ["O", 0.8955, 0.4287, 0.7414], ["Ga", 0.8972, 0.13, 0.2986], ["O", 0.2658, 0.4446, 0.523], ["Ga", 0.1452, 0.3785, 0.5963], ["O", 0.8252, 0.9104, 0.6136], ["O", 0.9214, 0.7431, 0.2737], ["O", 0.3694, 0.3715, 0.2859], ["O", 0.6892, 0.09, 0.4601], ["O", 0.0945, 0.0515, 0.4858], ["Ga", 0.431, 0.0307, 0.7154], ["Ga", 0.6579, 0.0077, 0.3272], ["Ga", 0.0843, 0.2643, 0.2219], ["Ga", 0.3381, 0.5961, 0.8654], ["O", 0.1229, 0.3693, 0.3233], ["Ga", 0.7424, 0.251, 0.4456], ["O", 0.0337, 0.009, 0.7641], ["La", 0.7267, 0.2373, 0.1253], ["O", 0.3627, 0.273, 0.0418], ["O", 0.3583, 0.0303, 0.0807], ["O", 0.9933, 0.55, 0.9225], ["La", 0.1906, 0.6372, 0.5607], ["Ga", 0.7977, 0.391, 0.8556], ["O", 0.343, 0.738, 0.4991], ["O", 0.887, 0.511, 0.3093], ["Ga", 0.4155, 0.6921, 0.1012], ["O", 0.8597, 0.7423, 0.7891], ["O", 0.1419, 0.4814, 0.7103]]}, "run_times": ["r²SCAN and HSE06 on the channel's crystal in our DFT code (4 atoms): 11 s on 16 vCPUs (Intel Xeon).", "melt, quench and vibrations of the glass with PET-MAD, 6 runs (110 atoms): 2,266 to 2,457 s each on 4 vCPUs (AMD EPYC).", "r²SCAN relaxation of the glass in our DFT code, 6 runs (110 atoms): 172 to 294 s each on 16 vCPUs (AMD EPYC, Intel Xeon).", "levels of the glass in our DFT code, once with HSE06 and twice with dielectric-dependent PBE0, 6 runs (110 atoms): 344 to 837 s each on 16 vCPUs (AMD EPYC, Intel Xeon).", "melt and quench of the insulator on the channel with PET-MAD, 10 runs (292 atoms): 1,285 to 3,091 s each on 16 vCPUs (AMD EPYC).", "r²SCAN relaxation of the stack in our DFT code, 10 runs (382 atoms): 382 to 869 s each on 16 vCPUs (Intel Xeon)."]}